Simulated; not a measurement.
{"formula": "FePd5", "space_group": "Cmmm", "property": "phonon spectrum", "method": {"name": "harmonic phonons by finite displacements in r²SCAN", "program": "The DFT code for the forces and phonopy 4.13 for the interpolation, with our own scripts for the force constants and sums", "known_error": "In our tests on crystals that r²SCAN makes magnetic metals, the highest optical frequency at Γ, without any longitudinal shift, was typically 4% from the measured one and at worst 19% (12 crystals), but it gave a stable ferromagnet (hcp Co) a large imaginary mode in two programs."}, "notes": ["The force constants are from frozen waves at 12 distinct wavevectors, on a superlattice that is at least 11 Å across.", "The electrons are smeared by 0.15 eV, which weakens any anomaly that comes from the Fermi surface.", "The sums over the modes are given whether or not the crystal survives to each temperature, and leave out anharmonicity, thermal expansion, the electrons' part and the spins' part.", "The k-points can move a metal's low modes far: in our tests a denser mesh raised one by half in one metal, and made a large imaginary one real in another.", "An instability that the Fermi surface causes between the calculated wavevectors could be missed, as could a weak one to a uniform strain.", "The Debye temperature is that of a Debye spectrum with the same mean frequency, and can lie far from the usual one, which rests on the sound waves.", "The dispersion's lines are in the reciprocal axes of the conventional cell, and run from Γ up to the wave that doubles the primitive cell. A point with * is interpolated, which is least sure for the lowest branches, and can make a real mode imaginary.", "Wavevectors q are in the reciprocal axes of the conventional cell. After ≡ comes the shortest equivalent one.", "The remaining notes are on the crystal's structure and ground state.", "r²SCAN can give a metal moments that are too large, or that the real one lacks, and can choose the wrong order."], "structure": {"cell": {"a": 3.876, "b": 11.509, "c": 3.921}, "sites": [["Fe", "2a", 0, 0, 0], ["Pd", "2c", 0.5, 0, 0.5], ["Pd", "4i", 0, 0.3386, 0], ["Pd", "4j", 0, 0.1636, 0.5]], "relaxed_in": "r²SCAN", "starting_structure": "a calculated one from the Alexandria database"}, "values": {"has_imaginary_modes": false, "highest_frequency_cm-1": 242, "optical_frequencies_at_gamma_cm-1": [120, 123, 130, 139, 143, 145, 146, 152, 167, 186, 187, 197, 206, 212, 218], "frequencies_at_zone_boundary_cm-1": {"q = (1, 0, 1/2) ≡ (0, 1, 1/2)": [64, 100, 109, 110, 112, 125, 135, 137, 149, 167, 170, 177, 179, 184, 186, 191, 201, 218], "q = (1/2, 1/2, 1/2)": [74, 77, 78, 78, 120, 121, 126, 131, 136, 137, 144, 144, 193, 197, 197, 212, 214, 242], "q = (1, 0, 0) ≡ (0, 1, 0)": [76, 78, 78, 78, 120, 126, 136, 142, 142, 148, 151, 160, 169, 181, 203, 205, 217, 225], "q = (1/2, 1/2, 0)": [77, 100, 100, 107, 118, 122, 136, 137, 149, 162, 166, 171, 177, 178, 193, 195, 196, 220], "q = (0, 0, 1/2)": [87, 94, 100, 107, 110, 128, 139, 144, 149, 151, 170, 178, 179, 180, 181, 182, 199, 224]}, "dispersion_cm-1": {"(ζ, 0, 0)": {"ζ = 0": [0, 0, 0, 120, 123, 130, 139, 143, 145, 146, 152, 167, 186, 187, 197, 206, 212, 218], "ζ = 1/4*": [56, 59, 90, 117, 122, 131, 138, 139, 144, 153, 157, 162, 174, 188, 195, 203, 210, 220], "ζ = 1/2": [76, 98, 99, 118, 119, 124, 128, 132, 154, 164, 165, 169, 175, 179, 192, 196, 197, 220], "ζ = 3/4*": [58, 70, 95, 97, 120, 132, 136, 144, 144, 157, 159, 166, 174, 185, 191, 199, 206, 219], "ζ = 1": [76, 78, 78, 78, 120, 126, 136, 142, 142, 148, 151, 160, 169, 181, 203, 205, 217, 225]}, "(0, ζ, 0)": {"ζ = 0": [0, 0, 0, 120, 123, 130, 139, 143, 145, 146, 152, 167, 186, 187, 197, 206, 212, 218], "ζ = 1/4*": [21, 21, 34, 116, 118, 133, 140, 143, 145, 146, 154, 168, 181, 187, 193, 209, 216, 217], "ζ = 1/2": [41, 42, 66, 105, 107, 137, 139, 142, 146, 147, 157, 165, 170, 187, 192, 213, 214, 221], "ζ = 3/4*": [60, 61, 92, 94, 96, 137, 141, 142, 145, 149, 150, 159, 170, 183, 198, 210, 216, 224], "ζ = 1": [76, 78, 78, 78, 120, 126, 136, 142, 142, 148, 151, 160, 169, 181, 203, 205, 217, 225]}, "(0, 0, ζ)": {"ζ = 0": [0, 0, 0, 120, 123, 130, 139, 143, 145, 146, 152, 167, 186, 187, 197, 206, 212, 218], "ζ = 1/8*": [29, 31, 48, 120, 126, 127, 129, 141, 145, 154, 158, 162, 186, 187, 195, 203, 214, 216], "ζ = 1/4*": [56, 59, 91, 110, 120, 125, 134, 135, 148, 153, 160, 169, 183, 188, 190, 196, 209, 219], "ζ = 3/8*": [80, 83, 93, 117, 118, 128, 128, 144, 145, 149, 166, 178, 180, 184, 185, 186, 201, 222], "ζ = 1/2": [87, 94, 100, 107, 110, 128, 139, 144, 149, 151, 170, 178, 179, 180, 181, 182, 199, 224]}}, "density_of_states": {"bin_width_cm-1": 20, "percent_of_modes": [0, 1, 2, 7, 9, 9, 15, 17, 12, 15, 9, 5, 0]}, "mean_frequency_cm-1": 148, "mean_frequency_by_element_cm-1": {"Fe": 156, "Pd": 146}, "debye_temperature_of_the_mean_frequency_K": 283, "widest_gap_cm-1": 0, "zero_point_energy_meV_per_atom": 27.5, "vibrational_free_energy_meV_per_atom": {"50 K": 27, "100 K": 23, "200 K": 3, "298 K": -29, "600 K": -169, "1000 K": -415}, "vibrational_entropy_J_per_K_mol_atoms": {"50 K": 3.3, "100 K": 12.0, "200 K": 26.1, "298 K": 35.4, "600 K": 52.4, "1000 K": 65.1}, "isochoric_heat_capacity_J_per_K_mol_atoms": {"50 K": 7.7, "100 K": 17.2, "200 K": 22.6, "298 K": 23.8, "600 K": 24.7, "1000 K": 24.8}, "isochoric_specific_heat_at_298_K_J_per_g_K": 0.243, "mean_on_site_force_constant_N_per_m": {"Fe": 83, "Pd": 148}, "rms_displacement_along_one_axis_at_298_K_Å": {"Fe": 0.083, "Pd": 0.074}, "rms_displacement_along_one_axis_at_0_K_Å": {"Fe": 0.045, "Pd": 0.036}, "rms_displacement_by_axis_at_298_K_Å": {"Fe": {"a": 0.081, "b": 0.084, "c": 0.084}, "Pd": {"a": 0.074, "b": 0.074, "c": 0.074}}}, "ground_state": {"method": "r²SCAN", "program": "dft", "energy_above_hull_meV_per_atom": 0, "magnetic_order": "ferromagnetic"}, "notes_on_the_results": {"notes": ["The zone's boundary is listed only where a wave doubles the cell. The softest mode there has 100% of its kinetic energy on Pd. Pd moves furthest.", "The spectrum has no gap wider than 6 cm⁻¹.", "The forces are those of its calculated ferromagnetic order at 0 K."]}, "run_times": {"this_property": ["r²SCAN single point, 61 runs (spin-polarised): from 21 s (6 atoms, 1,536 k-points) to 6.5 min (24 atoms, 384 k-points) on 16 vCPUs, summing to 3.7 h.", "phonopy, phonon spectrum and thermal properties from given force constants (6 atoms): 1 s on 4 vCPUs (Intel Xeon).", "phonopy, phonon density of states from given force constants (6 atoms): 1 s on 4 vCPUs (Intel Xeon).", "phonopy, phonon dispersion from given force constants (6 atoms): 1 s on 4 vCPUs (Intel Xeon).", "Together these used 60 vCPU-hours."]}}